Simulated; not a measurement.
{"reaction": "Ru(EtCp)Me(CO)2 + NH3 → RuMe(NH2)(CO)2 + EtCpH", "what": "Exchange of EtCp in dicarbonyl(ethylcyclopentadienyl)(methyl)ruthenium with NH3, in the gas", "ligands": {"EtCp": "ethylcyclopentadienyl", "Me": "methyl", "CO": "carbonyl", "NH2": "amido"}, "about": "Each species is calculated as one uncharged molecule in vacuum, in its lowest form found, whatever its form in a real solid, liquid or vapour. Molecules are chosen to fill series, and some have never been made.", "method": {"program": "The DFT code, in Gaussian basis sets, with all electrons and scalar relativity (X2C).", "structures": "Shapes, conformers and spins were searched with the learned potential OrbMol-v2. The lowest few of each spin were then relaxed in PBE0-D3(BJ), which also gave the harmonic vibrations. That used x2c-TZVPPall on C and H, and the energies' basis on other atoms.", "energies": "Single points on those structures, each with a search for lower electronic states, in x2c-TZVPPall (quadruple zeta from K on) with added diffuse functions, and with no counterpoise correction. Open shells are unrestricted, and so is a singlet where that lowers it. Each species has the spin that is lowest in ωB97M-V, which is the main method. ωB97M(2) is a double hybrid. Its second-order term can fail badly for a partly filled d shell, above all in the first row.", "CCSD(T)": "On restricted Hartree–Fock orbitals, in x2c-TZVPPall, plus MP2's change on going to x2c-QZVPPall with added diffuse functions. Hf to Hg instead have cc-pwCVTZ-PP and cc-pwCVQZ-PP, with core potentials. The valence is correlated, with any shells just under it, and the rest is frozen. It isn't extrapolated to a complete basis.", "thermal_terms": "An ideal gas at 1 bar, of rigid rotors with PBE0-D3(BJ)'s unscaled harmonic vibrations. The entropy of modes under about 100 cm⁻¹ is damped by Grimme's formula. Only one conformer counts, so entropies and free energies of floppy molecules are rough. All the methods share these terms, and the spin–orbit shift.", "charges_and_bond_orders": "Intrinsic charges and spin populations come from the DFT code's own form of intrinsic atomic orbitals, and bond orders are Wiberg–Mayer indices in similar orbitals.", "spin_orbit_coupling": "Its shift is that of self-consistent two-component PBE0, in a triple-zeta basis with spin–orbit core potentials on heavy atoms. A light degenerate radical has its first-order lowering instead, and a free F, Cl or Br atom has its hydride's shift plus that lowering (an atom's from the DFT code's built-in PBE atom)."}, "check_against_measurements": "This reaction counts as unchecked, as the check had too few cases like it. On 30 measured exchange enthalpies (nearly all the mean, per ligand, of replacing all of a centre's halides, methyls or hydrides with HF or water), ωB97M-V is off by a mean of 5 kJ/mol (11%), and passes the marks that were set beforehand.", "check_of_the_search": "Of 139 random reactions that were searched again, with 2.5 times the effort and other random starts, 0 of 263 species and 2 of 32 saddles came out over 4 kJ/mol lower. The largest fall in a barrier was 41 kJ/mol (13%). The reaction enthalpies moved by a mean of 0.1 kJ/mol (0.04%). That leaves out 1 whose repeat hadn't ended.", "products_less_reactants": {"enthalpy_at_298_K_kJ_per_mol": {"ωB97M-V": 224.5, "PBE0-D3(BJ)": 206.5, "r²SCAN-D4": 192.2, "ωB97M(2)": 242.2, "CCSD(T)": 223.6}, "agreement": "The 5 values agree on its sign. They span 50 kJ/mol, or 22% of ωB97M-V's.", "its_parts_kJ_per_mol": {"ωB97M-V electronic energy": 229.5, "spin–orbit shift": -0.2, "PBE0-D3(BJ) zero-point energy": -2.9, "heating to 298 K": -2.0}, "PBE0-D3(BJ)_entropy_at_298_K_J_per_mol_K": 51, "ωB97M-V_Gibbs_energy_at_1_bar_kJ_per_mol": {"298 K": 209, "500 K": 198, "700 K": 188}, "D3(BJ)_dispersion's_part_of_PBE0's_value_kJ_per_mol": 13.9}, "barrier": {"path": "One step, in the reactant's spin, in which one molecule of the co-reactant binds to the centre, and passes a hydrogen to the leaving ligand's donor atom. No other mechanism was searched, and one may be faster. Any complex of the two reactants isn't calculated here. Where a Lewis acid meets a base such as NH3 or H2O, the barrier from their complex can be higher by 100 kJ/mol or more.", "search": "It's the lowest found in 24 tries with the learned potential OrbMol-v2, refined in PBE0-D3(BJ). Only the potential's own saddle, which lies close by, was followed downhill to both sides.", "check_against_measurements": "This kind of step is unchecked, as the check had no such case. A check on 9 measured activation energies (of β-hydride elimination from alkyls of B, Al and Ga, and of the decay of SiH4, Si2H6 and GeH4) missed its marks, as only 5 gave a saddle in PBE0. With ωB97M-V added for such saddles, 9 of the same cases give one, and ωB97M-V is off by a mean of 10 kJ/mol (6.3%), and most on Si2H6, whose saddle lies under its products. Its changes between like molecules are 83% off, and too few are clear for a verdict.", "notes": ["In enthalpy the saddle lies below the separate products, so parting those takes more than this barrier."], "from_the_separate_reactants_to_the_saddle_without_tunnelling": {"enthalpy_at_298_K_kJ_per_mol": {"ωB97M-V": 171.8, "PBE0-D3(BJ)": 146.8, "r²SCAN-D4": 131.5, "ωB97M(2)": 174.4, "CCSD(T)": 167.0}, "agreement": "The 5 values agree on its sign. They span 43 kJ/mol, or 25% of ωB97M-V's.", "its_parts_kJ_per_mol": {"ωB97M-V electronic energy": 176.6, "spin–orbit shift": -0.1, "PBE0-D3(BJ) zero-point energy": -0.2, "heating to 298 K": -4.4}, "PBE0-D3(BJ)_entropy_at_298_K_J_per_mol_K": -154, "ωB97M-V_Gibbs_energy_at_1_bar_kJ_per_mol": {"298 K": 218, "500 K": 250, "700 K": 283}, "D3(BJ)_dispersion's_part_of_PBE0's_value_kJ_per_mol": -19.9}, "saddle_in_PBE0-D3(BJ)": {"imaginary_wavenumber_cm⁻¹": 298, "breaking": [{"bond": "N–H", "length_Å": 1.677, "order": 0.2}, {"bond": "Ru–C", "length_Å": 3.147, "order": 0.0}], "forming": [{"bond": "C–H", "length_Å": 1.171, "order": 0.67}, {"bond": "Ru–N", "length_Å": 2.081, "order": 0.49}], "moving_hydrogen's_intrinsic_charge_e": 0.23, "centre's_intrinsic_charge_e": 0.68, "atoms_Å": "Ru 0.000 0.000 0.000; C -1.770 -1.968 1.702; C -0.536 -2.664 1.299; C 0.388 -3.349 2.244; C 0.951 -2.429 3.323; C -0.373 -2.539 -0.055; C -1.520 -1.828 -0.607; C -2.344 -1.485 0.430; H -2.436 -2.482 2.395; H -0.155 -4.171 2.724; H 1.205 -3.805 1.680; H 0.153 -1.969 3.907; H 1.539 -1.625 2.879; H 1.594 -2.988 4.004; H 0.428 -2.976 -0.635; H -1.727 -1.697 -1.658; H -3.284 -0.960 0.339; C 1.980 0.365 0.540; H 2.027 0.977 1.442; H 2.588 0.840 -0.229; H 2.401 -0.623 0.751; C -0.176 1.754 -0.384; O -0.276 2.873 -0.616; C 0.626 -0.338 -1.740; O 1.051 -0.472 -2.793; N -0.559 0.440 1.956; H -1.378 -0.998 2.228; H 0.211 0.766 2.531; H -1.270 1.161 2.031"}}, "repeat_with_ωB97M-V's_structures": {"barrier": {"enthalpy_at_298_K_kJ_per_mol": {"ωB97M-V": 168.4, "PBE0-D3(BJ)": 144.9, "r²SCAN-D4": 126.9, "ωB97M(2)": 171.0}, "change_from_the_first_kJ_per_mol": {"ωB97M-V electronic energy": 0.4, "zero-point energy": -4.6}}}, "rates": {"method": "Transition-state theory for this one path, with no tunnelling or recrossing, for a free precursor molecule in 100 Pa of the co-reactant. It's capped where the step or its reverse would outrun the collisions of hard spheres 5 Å across. Where the two bind by over about 90 kJ/mol, most of the precursor can be held as their complex, and reacts more slowly than this. It's the forward rate alone, in the high-pressure limit, so a small molecule at a reactor's pressure can be far slower, and a surface far faster. The rates aren't checked against measurements, and an error of 10 kJ/mol changes one 8-fold at 300 °C. The methods share their entropies, whose error can be tenfold too, and isn't in the spread.", "200 °C": {"log10_of_the_rate_per_s": {"ωB97M-V": -17.2, "PBE0-D3(BJ)": -14.4, "r²SCAN-D4": -12.7, "ωB97M(2)": -17.5, "CCSD(T)": -16.6}, "spread_across_methods_in_powers_of_ten": 4.7, "in_ωB97M-V": {"set_by": "the saddle", "ΔH_kJ_per_mol": 172, "log10_of_the_prefactor_of_exp(−ΔH/RT)_per_s": 1.8}}, "300 °C": {"log10_of_the_rate_per_s": {"ωB97M-V": -13.8, "PBE0-D3(BJ)": -11.6, "r²SCAN-D4": -10.2, "ωB97M(2)": -14.1, "CCSD(T)": -13.4}, "spread_across_methods_in_powers_of_ten": 3.9, "in_ωB97M-V": {"set_by": "the saddle", "ΔH_kJ_per_mol": 172, "log10_of_the_prefactor_of_exp(−ΔH/RT)_per_s": 1.8}}, "400 °C": {"log10_of_the_rate_per_s": {"ωB97M-V": -11.5, "PBE0-D3(BJ)": -9.6, "r²SCAN-D4": -8.4, "ωB97M(2)": -11.7, "CCSD(T)": -11.1}, "spread_across_methods_in_powers_of_ten": 3.3, "in_ωB97M-V": {"set_by": "the saddle", "ΔH_kJ_per_mol": 173, "log10_of_the_prefactor_of_exp(−ΔH/RT)_per_s": 1.9}}}, "species": [{"species": "Ru(EtCp)Me(CO)2", "name": "dicarbonyl(ethylcyclopentadienyl)(methyl)ruthenium", "formula": "C10H12O2Ru", "spin": "singlet", "spins_tried": ["singlet", "triplet", "quintet"], "starts_relaxed": {"by the learned potential": 46, "by DFT, until clearly higher": 9}, "in_PBE0-D3(BJ)": {"bonds_to_the_centre": [{"ligand": "EtCp", "count": 1, "binds": "by 5 of its 5 possible donor atoms", "distances_Å": {"Ru–C": [2.248, 2.251, 2.262, 2.274, 2.3]}, "sum_of_those_bonds'_orders": 1.11, "ligand's_intrinsic_charge_e": -0.27}, {"ligand": "Me", "count": 1, "distances_Å": {"Ru–C": 2.134}, "bond_order": 0.7, "relaxed_force_constant_N_per_m": 194, "ligand's_intrinsic_charge_e": -0.24}, {"ligand": "CO", "count": 2, "distances_Å": {"Ru–C": 1.854}, "bond_order": 1.08, "relaxed_force_constant_N_per_m": 346, "ligand's_intrinsic_charge_e": -0.07}], "angles_degrees": {"C–Ru–C": [86, 87, 90], "C–Ru–EtCp": [120, 130]}, "centre's_charge_e": {"intrinsic": 0.65, "Bader": 0.78}, "dipole_moment_D": 3.74, "highest_filled_level_eV": -6.58, "orbital_gap_eV": 5.96, "zero_point_energy_kJ_per_mol": 513.9, "entropy_at_298_K_J_per_mol_K": 490, "strongest_harmonic_infrared_bands_[cm⁻¹,km/mol]": [[596, 44], [2064, 961], [2118, 845], [3045, 58], [3139, 50]], "atoms_Å": "Ru 0.000 0.000 0.000; C -1.284 -1.073 1.539; C -0.136 -1.873 1.328; C 0.861 -2.296 2.355; C 0.741 -1.565 3.679; C -0.129 -2.246 -0.048; C -1.301 -1.710 -0.661; C -2.014 -0.981 0.313; H -1.576 -0.631 2.478; H 0.737 -3.372 2.517; H 1.868 -2.169 1.949; H -0.224 -1.756 4.154; H 0.841 -0.487 3.545; H 1.519 -1.891 4.370; H 0.606 -2.874 -0.525; H -1.587 -1.836 -1.694; H -2.946 -0.458 0.166; C 2.007 0.267 0.676; H 2.014 0.307 1.766; H 2.489 1.169 0.303; H 2.592 -0.592 0.345; C -0.293 1.771 0.466; O -0.483 2.857 0.770; C 0.622 0.540 -1.655; O 1.008 0.861 -2.684"}}, {"species": "NH3", "name": "ammonia", "formula": "H3N", "smiles": "N", "spin": "singlet"}, {"species": "RuMe(NH2)(CO)2", "name": "amidodicarbonyl(methyl)ruthenium", "formula": "C3H5NO2Ru", "spin": "singlet", "spins_tried": ["singlet", "triplet", "quintet"], "starts_relaxed": {"by the learned potential": 38, "by DFT, until clearly higher": 3}, "in_PBE0-D3(BJ)": {"bonds_to_the_centre": [{"ligand": "Me", "count": 1, "distances_Å": {"Ru–C": 2.064}, "bond_order": 0.94, "relaxed_force_constant_N_per_m": 229, "ligand's_intrinsic_charge_e": -0.11}, {"ligand": "NH2", "count": 1, "distances_Å": {"Ru–N": 1.928}, "bond_order": 0.74, "relaxed_force_constant_N_per_m": 331, "ligand's_intrinsic_charge_e": -0.41}, {"ligand": "CO", "count": 2, "distances_Å": {"Ru–C": 1.84}, "bond_order": 1.14, "relaxed_force_constant_N_per_m": 274, "ligand's_intrinsic_charge_e": -0.07}], "angles_degrees": {"C–Ru–C": [84, 90], "C–Ru–N": [89, 137, 139]}, "centre's_charge_e": {"intrinsic": 0.67, "Bader": 0.92}, "dipole_moment_D": 2.2, "highest_filled_level_eV": -7.32, "orbital_gap_eV": 5.04, "zero_point_energy_kJ_per_mol": 209.3, "entropy_at_298_K_J_per_mol_K": 395, "strongest_harmonic_infrared_bands_[cm⁻¹,km/mol]": [[590, 42], [631, 47], [676, 42], [2054, 1126], [2120, 620]], "atoms_Å": "Ru 0.000 0.000 0.000; C 1.617 -0.579 -1.144; H 1.264 -1.363 -1.817; H 2.457 -0.948 -0.561; H 1.924 0.296 -1.718; N -0.936 0.479 -1.616; H -1.877 0.853 -1.640; H -0.597 0.394 -2.564; C 0.194 -1.497 1.051; O 0.300 -2.474 1.640; C 1.137 0.778 1.225; O 1.869 1.309 1.928"}}, {"species": "EtCpH", "name": "1-ethylcyclopentadiene", "formula": "C7H10", "smiles": "CCC1=CC=CC1", "spin": "singlet"}], "run_times": ["search over shapes, conformers and spins, with the learned potential OrbMol-v2, 4 runs (4 to 25 atoms): 11 to 262 s each on 4 vCPUs (AMD EPYC).", "PBE0-D3(BJ) relaxations and vibrations, in the DFT code (25 atoms): 802 s on 16 vCPUs (AMD EPYC).", "single points in four functionals, with PBE0's charges and bond orders, in the DFT code, 4 runs (25 to 29 atoms): 155 to 293 s each on 16 vCPUs (AMD EPYC).", "PBE0-D3(BJ) relaxations and vibrations, in the DFT code (4 atoms): 7 s on 4 vCPUs (AMD EPYC).", "single points in four functionals, with PBE0's charges and bond orders, in the DFT code, 2 runs (4 atoms): 7 to 15 s each on 4 vCPUs (AMD EPYC).", "PBE0-D3(BJ) relaxations and vibrations, in the DFT code, 2 runs (12 to 17 atoms): 26 to 204 s each on 8 vCPUs (AMD EPYC).", "single points in four functionals, with PBE0's charges and bond orders, in the DFT code, 2 runs (12 to 17 atoms): 40 to 100 s each on 8 vCPUs (AMD EPYC).", "PBE0 single points without and with spin–orbit coupling, in the DFT code, 2 runs (25 to 29 atoms): 26 to 39 s each on 8 vCPUs (AMD EPYC).", "CCSD(T) in a triple-zeta basis, and MP2 in a quadruple-zeta one, in the DFT code, 2 runs (25 to 29 atoms): 53 to 103 s each on one H200.", "PBE0 single points without and with spin–orbit coupling, in the DFT code, 3 runs (4 to 17 atoms): 3 to 10 s each on 4 vCPUs (AMD EPYC).", "CCSD(T) in a triple-zeta basis, and MP2 in a quadruple-zeta one, in the DFT code (4 atoms): 3 s on 4 vCPUs (AMD EPYC).", "CCSD(T) in a triple-zeta basis, and MP2 in a quadruple-zeta one, in the DFT code, 2 runs (12 to 17 atoms): 94 to 123 s each on 16 vCPUs (AMD EPYC).", "search for the saddle point, with the learned potential OrbMol-v2 (29 atoms): 1,021 s on 4 vCPUs (AMD EPYC).", "PBE0-D3(BJ) saddle search and vibrations, in the DFT code (29 atoms): 281 s on 16 vCPUs (AMD EPYC).", "ωB97M-V saddle search, relaxations and vibrations, in the DFT code (29 atoms): 391 s on 32 vCPUs (AMD EPYC)."]}